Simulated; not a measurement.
{"formula": "Eu2Ni12P7", "space_group": "P-6", "property": "orbital make-up of the electronic states", "method": {"name": "r²SCAN, with Löwdin's projections of the states", "program": "our DFT code", "known_error": "In our tests on 61 crystals, our DFT code and VASP agreed within 0.05 eV on a centre and 1 point on a share nine times in ten, but another choice of orbitals often changes a share by 10 to 60% of itself, and typically moves a centre by 0.1 eV, or by 0.3 for an early metal's d and 0.7 for a metal's p."}, "notes": ["Our DFT code projects the states on free atoms' orbitals, made orthogonal by Löwdin's method, and our own script averages over energy, so counts and shares are approximate.", "A shell's centre is the mean energy of the middle 80% of its filled states, over all its element's atoms, and its marks are the means around their 10% and 90% points. Its count includes its share of the bonds, so a formally empty shell has one too.", "Energies are from the Fermi level, and states are counted down to −12 eV, or −17 for Eu 5d and P 3p. A shell may have gaps between its marks, so its centre is a mean and needn't be a level. Weight in a distant band can pull a mark far out, and the centre too.", "Densities of states are of both spins, and are converged to about 5%, except beside narrow peaks and in dips. Those at the Fermi level are averaged over about 0.1 eV, so beside a steep edge they take in its tail.", "The rest of the states lies in shells that aren't named, such as most elements' outer s, or in no orbital, as between the atoms. Most metals' empty p shells aren't projected on, so their neighbours' counts and shares take in part of that weight.", "The d shell of Eu is wide enough to take in part of the neighbours' states, so its weight in the filled states and at the Fermi level can be too high.", "These states are calculated without spin–orbit coupling, which would split Eu 4f.", "The remaining notes are on the crystal's structure and ground state.", "r²SCAN puts Eu's filled 4f levels too high, which narrows the gap of a compound of divalent Eu or closes it, and its volume can be 5% too small. It also binds trivalent Eu too weakly, by about 0.6 eV for each Eu atom beyond its usual error, in our test against measurement.", "r²SCAN can choose the wrong magnetic order in a metal."], "values": {"filled_shells": {"Eu 5d": {"electrons_per_atom": 2.4, "centre_eV": null, "lower_mark_eV": null, "upper_mark_eV": -0.6}, "Eu 4f": {"electrons_per_atom": 6.7, "centre_eV": -0.39, "lower_mark_eV": -0.7, "upper_mark_eV": -0.2}, "Ni 3d": {"electrons_per_atom": 8.8, "centre_eV": -2.38, "lower_mark_eV": -4.6, "upper_mark_eV": -0.9}, "P 3p": {"electrons_per_atom": 3.8, "centre_eV": -5.17, "lower_mark_eV": -7.2, "upper_mark_eV": -1.8}}, "states_at_the_fermi_level_per_eV_per_atom": 0.74, "mean_states_per_eV_per_atom_in_ranges_from_the_fermi_level": {"−1.5 to 0 eV": 1.21, "−0.3 to 0 eV": 1.03, "0 to 0.3 eV": 0.48, "0 to 1.5 eV": 0.44}, "shares_at_the_fermi_level_percent": {"Ni 3d": 58, "P 3p": 18, "Eu 4f": 12, "Eu 5d": 7, "the rest": 5}, "states_at_the_fermi_level_per_eV_per_atom_of_its_element": {"Eu 5d": 0.51, "Eu 4f": 0.92, "Ni 3d": 0.75, "P 3p": 0.41}}, "structure": {"cell": {"a": 9.049, "c": 3.69}, "sites": [["Eu", "1a", 0, 0, 0], ["Eu", "1d", "1/3", "2/3", 0.5], ["Ni", "3j", 0.0965, 0.391, 0], ["Ni", "3j", 0.3948, 0.2128, 0], ["Ni", "3k", 0.0457, 0.7599, 0.5], ["Ni", "3k", 0.5482, 0.1242, 0.5], ["P", "1e", "2/3", "1/3", 0], ["P", "3j", 0.073, 0.6307, 0], ["P", "3k", 0.2664, 0.0381, 0.5]], "relaxed_in": "r²SCAN", "starting_structure": "a calculated one from the Materials Project"}, "ground_state": {"method": "r²SCAN", "program": "our DFT code", "energy_above_hull_meV_per_atom": 47, "magnetic_order": "ferrimagnetic", "kind_of_order_is_decided_in_this_method": false}, "notes_on_the_results": {"notes": ["Part of Eu 5d lies far down, among the s bands, which pull its lower mark down to −11.9 eV, and can pull its centre too, which comes out at −4.32 eV, so neither is given as a value.", "Within 1.5 eV of the Fermi level the density of states, per eV and atom and averaged over about 0.1 eV, is highest (2.76) at −0.40 eV. It stays above half of that from −0.53 to −0.23 eV. Within 1.5 eV of the Fermi level it is lowest (0.35) at +0.25 eV.", "The remaining notes are on the crystal's structure and ground state.", "Its opposed Eu moments are equal, as in an antiferromagnet, and it counts as ferrimagnetic only because no symmetry relates their sites."]}, "run_times": {"this_property": ["Our DFT code, r²SCAN single point with density of states (21 atoms, 250 k-points, 1,458-point k-mesh for the density of states, spin-polarised): 6.2 min on 16 vCPUs (Intel Xeon)."]}}